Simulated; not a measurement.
{"formula": "TlCrMo2O8", "space_group": "Pnma", "property": "relaxed structure and formation energy", "method": {"name": "r²SCAN+U (U = 1 eV on Cr and 2.7 eV on Mo)", "program": "our DFT code", "known_error": "On oxides and halides with a U in our tests, it missed measured formation enthalpies by 0.03 eV per atom and volumes by 1% on average. Its competing phases and elements may have used any of our builds. Put on one zero, their energies agreed within 0.13 meV per atom in nine of ten, but about one magnetic run in fifty ended in another state."}, "notes": ["The values with spin–orbit coupling rest on a further run, with no atom moved and the spins started along c. All the others leave it out. In our tests on six compounds, our DFT code and VASP differed by 0.01 eV per atom on average in the coupling's effect on the formation energy.", "The hull is built from a list of measured and predicted phases of these elements, in the same method. Most of those were relaxed by a learned potential and then loosely by DFT, which in a few left the potential's cell as it was.", "The energies of the metals with a U, and of O₂, F₂ and Cl₂, each have a shift that is fitted to measured formation enthalpies.", "A label such as Mo1 counts that element's sites, in the structure's order.", "The formation energy is relative to hcp Tl, Cr's fitted energy, Mo's fitted energy and O₂'s fitted energy.", "Its gap is called direct or indirect in the zone of the magnetic cell, which is twice as large as the crystal's primitive cell and folds its bands.", "In our tests on oxides, the gap in r²SCAN with a U missed measured ones by 0.5 eV on average, and was about as often too wide as too narrow.", "r²SCAN+U can choose the wrong magnetic order, or give one to a crystal that really has none."], "caution": "Some of these results are doubtful; see the notes after them.", "values": {"formation_energy_eV_per_atom": -1.947, "energy_above_hull_meV_per_atom": 0, "band_gap_eV": 2.98, "gap_is_direct": true, "least_direct_gap_eV": 2.98, "density_g_per_cm3": 5.14, "volume_Å3_per_atom": 15.52, "magnetic_order": "antiferromagnetic", "kind_of_order_is_decided_in_this_method": true, "net_moment_μB_per_formula_unit": 0.0, "formation_energy_with_spin_orbit_eV_per_atom": -1.93, "band_gap_with_spin_orbit_eV": 2.97, "dimensions_of_bonding": 3, "is_polar": false, "nearest_neighbours_Å": {"Mo–O": 1.72, "Cr–O": 1.94, "Tl–O": 2.69}, "neighbours": {"Tl": "7 O at 2.69 to 3.16 Å [4 more O at 3.38 to 3.44 Å]", "Cr": "6 O (1 at 1.94, 3 at 1.97 and 2 at 1.98 Å) [CrO₆ octahedron, angles 86 to 92°]", "Mo1 and Mo2": "4 O at 1.72 to 1.79 Å [MoO₄ tetrahedron]", "O1": "1 Mo at 1.72 Å and 1 Tl at 2.69 Å (Mo–O–Tl 133°)", "O2 and O4": "1 Mo at 1.76 to 1.78 Å and 1 Cr at 1.94 to 1.97 Å (Mo–O–Cr 150 to 169°)", "O3": "1 Mo at 1.73 Å and 2 Tl at 2.98 Å", "O5 and O6": "1 Mo at 1.79 Å, 1 Cr at 1.97 to 1.98 Å (Mo–O–Cr 143 to 148°) and 1 Tl at 2.90 to 3.16 Å"}, "shortest_distances_of_other_pairs_Å": {"Cr–Mo": 3.57, "Tl–Mo": 3.73, "Tl–Cr": 3.97}, "lowest_mixture_of_other_formulas": [{"formula": "Tl2Mo4O13", "space_group": "Pbca", "share_of_atoms": 0.792, "formation_energy_eV_per_atom": -1.82, "structure_is_from": "the Materials Project"}, {"formula": "Cr2O3", "space_group": "R-3c", "share_of_atoms": 0.208, "formation_energy_eV_per_atom": -2.375, "structure_is_from": "the Materials Project"}], "energy_above_that_mixture_meV_per_atom": -11}, "structure": {"cell": {"a": 14.824, "b": 5.65, "c": 8.895}, "sites": [["Tl", "4c", 0.1163, 0.25, 0.0686], ["Cr", "4c", 0.3757, 0.25, 0.1776], ["Mo", "4c", 0.2199, 0.25, 0.4909], ["Mo", "4c", 0.4738, 0.25, 0.7967], ["O", "4c", 0.1293, 0.25, 0.3702], ["O", "4c", 0.3184, 0.25, 0.3771], ["O", "4c", 0.3818, 0.25, 0.6763], ["O", "4c", 0.4378, 0.25, 0.9854], ["O", "8d", 0.0407, 0.5032, 0.7483], ["O", "8d", 0.2115, 0.5123, 0.6034]], "relaxed_in": "r²SCAN+U (U = 1 eV on Cr and 2.7 eV on Mo)", "before_relaxation": {"source": "a calculated one from the Materials Project", "space_group": "Pnma", "cell": {"a": 15.097, "b": 5.736, "c": 9.049}, "sites": [["Tl", "4c", 0.1171, 0.25, 0.0594], ["Cr", "4c", 0.3789, 0.25, 0.1783], ["Mo", "4c", 0.2203, 0.25, 0.4874], ["Mo", "4c", 0.4707, 0.25, 0.7952], ["O", "4c", 0.1342, 0.25, 0.359], ["O", "4c", 0.3217, 0.25, 0.3793], ["O", "4c", 0.376, 0.25, 0.681], ["O", "4c", 0.4413, 0.25, 0.9866], ["O", "8d", 0.0365, 0.5041, 0.7524], ["O", "8d", 0.2072, 0.5119, 0.5987]]}}, "notes_on_the_results": {"notes": ["DFT reaches this structure both by itself and after a learned potential has taken the relaxation's first steps. No distortion of lower symmetry was looked for, except any that an order of spins or orbitals brings, so the crystal may be unstable against one.", "Through its 7 O, Tl shares edges with 2 Cr and 2 Mo, and corners with 2 Tl and 3 Mo. Through its 6 O, Cr shares edges with 2 Tl, and corners with 6 Mo. Through its 4 O, Mo1 shares corners with 3 Tl and 3 Cr. Through its 4 O, Mo2 shares edges with 2 Tl, and corners with 3 Cr.", "Another structure of this formula, one built by analogy with a form of KCrMo₂O₈, in space group C2/c, lies 2 meV per atom above the crystal, which counts as a tie, and its volume is about 10% larger.", "The relaxed crystal is itself among the listed phases, one from the Materials Project, and the Materials Project or the COD lists a sample in its space group.", "Occupations of the d shells' natural orbitals, out of 1 for each spin, with U = 1 eV on Cr and 2.7 eV on Mo: Cr, majority 0.97, 0.96 × 2, 0.29, 0.28 and minority 0.23 × 2, 0.09 × 3; Mo1, majority 0.41 × 3, 0.38 × 2 and minority 0.41, 0.40 × 2, 0.38 × 2; Mo2, majority 0.42, 0.41, 0.40, 0.39, 0.38 and minority 0.41 × 2, 0.40, 0.39, 0.37."]}, "run_times": {"relaxation_and_ground_state": ["The learned potential PET-OMat, first guess at the structure, which DFT may not use (48 atoms): 11 s on 4 vCPUs (Intel Xeon).", "Our DFT code, r²SCAN+U single point, 11 runs (spin-polarised): from 12 s (48 atoms, 12 k-points, light settings) to 42 s (96 atoms, 6 k-points, light settings) on 16 vCPUs (AMD EPYC), summing to 4.2 min.", "Our DFT code, r²SCAN+U single point (48 atoms, 12 k-points, light settings): 26 s on 4 vCPUs (AMD EPYC).", "Our DFT code, r²SCAN+U relaxation, 5 runs (spin-polarised): from 33 s (48 atoms, 12 k-points, 6 steps) to 2.9 min (96 atoms, 32 k-points, 5 steps) on 16 vCPUs (AMD EPYC), summing to 5.9 min.", "Our DFT code, r²SCAN+U single point with band energies, 3 runs (96 atoms, spin-polarised): from 81 s (8 k-points, bands at 14 k-points) to 3.9 min (32 k-points, bands at 37 k-points) on 16 vCPUs (AMD EPYC), summing to 8.0 min.", "Our DFT code, r²SCAN+U+SOC single point with band energies (96 atoms, 8 k-points, bands at 14 k-points): 8.3 min on 16 vCPUs (AMD EPYC).", "Together these used 7.1 vCPU-hours."]}}